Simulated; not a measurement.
{"formula": "Li3NpV2Se6", "space_group": "P-1", "property": "magnetic ordering temperature, exchange couplings and magnons", "method": {"name": "r²SCAN linear response, with a classical Monte Carlo", "program": "The DFT code and UppASD 6.0.2", "known_error": "On insulators it came within a fifth of the measured ordering temperature for 10 of 16 in our first test, but within a quarter for only 3 of 11 in a second, where it gave 0.5 to 5 times the measured one."}, "notes": ["These values belong to the calculated collinear order, which may well not be the real one, and another order would have others.", "The spins are turned slightly, with all the electrons free to relax, and the energy is mapped on E = −Σ J e·e over pairs of unit vectors, so a positive J favours parallel spins.", "The response is on a k-mesh of 75 points, with 252 empty bands and a smearing of 0.05 eV.", "The Curie–Weiss temperature is much rougher than an ordering temperature, and can have the wrong sign where couplings compete.", "The remaining notes are on the crystal's structure and ground state.", "A partly filled 5f shell has several states in r²SCAN, and a calculation can end in one that is up to 0.1 eV per atom above the lowest, with another gap and another ranking of the magnetic orders. An order of the 5f electrons can distort a crystal far more here than it really does: in our tests it strained a cubic one by 3.5%.", "The ground state's moments on neptunium are the spins alone, without the orbital moments that spin–orbit coupling brings. The real moments on neptunium, and their order, may be quite different, or they may vanish.", "r²SCAN puts the filled 5f levels of neptunium too high and the empty ones too low, so the real gap may be much wider than r²SCAN's.", "r²SCAN can choose the wrong magnetic order, or give one to a crystal that really has none."], "caution": "Some of these results are doubtful; see the notes after them.", "values": {"curie_temperature_K": null}, "structure": {"cell": {"a": 6.578, "b": 6.579, "c": 6.815, "alpha": 71.11, "beta": 81.15, "gamma": 60.97}, "sites": [["Li", "1a", 0, 0, 0], ["Li", "2i", 0.3245, 0.3501, 0.0019], ["Np", "1g", 0, 0.5, 0.5], ["V", "2i", 0.3448, 0.8443, 0.4995], ["Se", "2i", 0.0027, 0.7754, 0.7364], ["Se", "2i", 0.3525, 0.0649, 0.7475], ["Se", "2i", 0.3546, 0.5809, 0.2656]], "relaxed_in": "r²SCAN", "starting_structure": "a calculated one from the Alexandria database"}, "ground_state": {"method": "r²SCAN", "program": "dft", "energy_above_hull_meV_per_atom": 0, "magnetic_order": "ferromagnetic", "kind_of_order_is_decided_in_this_method": false}, "notes_on_the_results": {"notes": ["Because of the f moments of Np, none of the figures below is given as a value.", "In this calculation it is an insulator, with a gap of 0.37 eV. That is judged on a k-mesh, between whose points so narrow a gap may close. Its spins are Np 3.28 and V 2.36 μB, with what they induce around them. Spin–orbit coupling is left out, and the functional describes the f moments of Np badly, so what follows may be far from the truth.", "The chief couplings in meV, each with the first atom's number of such neighbours: V–V +46.7 (1 at 3.53 Å), +9.7 (2 at 3.97 Å), +0.4 (3 at 6.82 Å), +1.5 (2 at 7.55 Å); Np–V +15.9 (4 at 3.77 Å), +8.5 (2 at 3.91 Å), +2.4 (2 at 7.43 Å).", "All of one atom's couplings add up to: Np +83.4, V +116 meV. The model fades them out between 7 and 14 Å, and each sum is of the faded ones, though the chief couplings are given whole.", "In the model this order is stable against every small turn, so no spiral, canting or other order lies lower.", "In a classical Monte Carlo (UppASD) it orders at 222 K, against 413 K in mean field. In one direction its order has next to no stiffness, since its layers or chains are hardly coupled or since couplings cancel, and a lone layer or chain of such spins never quite orders. So the Monte Carlo's figure is only an estimate: the temperature at which the order spreads across the finite sample that was simulated, or across one of its layers. Whether and where the real crystal orders would depend on its anisotropy and on quantum fluctuations, which are left out. The Curie–Weiss temperature is +374 K for these classical spins.", "Magnons, by UppASD's linear spin-wave theory without anisotropy: their band is 154 meV wide, and the stiffness D of ħω = Dq² is 113 meV Å², the geometric mean of three principal values that run from 19 to 280. That is an exchange stiffness A of 1.5 pJ/m.", "With the same couplings, quantum spins that all had one S would have mean-field and Curie–Weiss temperatures (S + 1)/S times as large as these classical ones. But the model's moments differ in size, and if the real spins do too, no such factor holds.", "The remaining notes are on the crystal's structure and ground state.", "The crystal's relaxation began in space group C2/m with 12 atoms in the primitive cell, and didn't keep that symmetry.", "The magnetic order is undecided, since an order that lay near or below parallel spins in rougher runs has no final run on this structure."]}, "run_times": {"this_property": ["r²SCAN single point (24 atoms, 32 k-points, spin-polarised, light settings): 75 s on 16 vCPUs (Intel Xeon).", "r²SCAN single point with exchange couplings (24 atoms, 75 k-points, spin-polarised): 31 min on 32 vCPUs (Intel Xeon).", "UppASD, classical Heisenberg Monte Carlo temperature scan with the model's ground state and spin waves (6 spins and 446 couplings per cell, supercells of some thousands of spins): 20 s on 16 vCPUs (AMD EPYC).", "Together these used 17 vCPU-hours."]}}